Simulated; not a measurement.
{"property": "binding of a point defect to a dislocation", "host": "BP", "host_structure": "zinc-blende", "dislocation": "30° Shockley partial", "burgers_vector": "1/6⟨112⟩, 1.85 Å long", "line": "⟨110⟩", "glide_plane": "{111}", "core": "B core", "form": "glide set, with its core atoms paired along the line", "defect": "Al in place of B", "series": ["Substitutes for B, and its vacancy, at the 30° Shockley partial (B core) in BP, by defect", "Al in place of B at the dislocations of BP, by dislocation"], "definition": "The defect's energy in the perfect crystal less that at its best place found at the core, each over the same cell without it, so that a positive value means attraction. The defect is defined by the atoms added and removed, and may take any shape. The main value has the Fermi level at the middle of each method's own gap, and on each side the charge that HSE06 makes stable there, among those found. The cores' own bands keep their filling.", "cell": "A periodic cell of 576 atoms, 12.8 Å long along the line, has two straight dislocations of opposite sign, joined by a ribbon of intrinsic stacking fault. Each lies 15 Å from the nearest other, and the cell was strained to cancel its mean stress, except along the line. The two cores are chemically unlike, and can carry opposite charges, which shifts each one's electrostatic potential. One dislocation takes the defect.", "method": "Plane-wave PAW DFT in our DFT code, at 0 K, with no vibrations or spin–orbit coupling. Every run has a cutoff of 330 eV (the middle of its fade, and below the program's default for many elements) and Gaussian smearing of 0.01 eV. r²SCAN relaxed the structures, at its own lattice. The values in HSE06 and a dielectric-dependent r²SCAN hybrid (11.4% exact exchange, which is 1/ε∞ in r²SCAN) are single points on those. Each supercell's energy follows our DFT code's search for lower electronic states, magnetic ones included. The reference is a perfect supercell of 576 atoms with the same length along the line. Forces are under 0.02 eV/Å, at the k-point (¼, ¼, ¼). Charged cells have Kumagai and Oba's correction, with r²SCAN's static permittivity (a mean of 8.8), and the two cells are aligned by the potential at the atoms farthest from the cores. A charge counts only where our own test finds its carriers bound to the defect, and not spread through the cell or along a core. A carrier that only a hybrid's own relaxation would trap is missed.", "search": "At the core the learned potential PET-MAD made 62 relaxations, from unlike sites and from random leaps. At each charge of the main search another learned potential relaxed 41 starts. DFT relaxed 16 structures: the lowest of those and some sites picked for their strain or bonding, and at other charges its own lowest and some with a bond opened. The perfect crystal was searched likewise, with 3 in DFT.", "known_errors": "This kind of calculation missed its small check against measurements. In Si, r²SCAN binds neutral O 44% and neutral B 90% more strongly than measured, and neutral Au 53% more weakly, though measurements average over sites. A weaker check of sites, mostly against images of nitride alloys, passed with 9 of 10: in eight cases in GaN, AlN and diamond (four from one experiment) r²SCAN puts the solute on the observed side of the core, as its size alone would, and in GaN it picks the dislocation that gathers more Al, but not the one that gathers more Mg. Binding energies in other hosts, and the charge levels, are unchecked. In 15 repeats, a cell with 1.8 times the atoms changed r²SCAN's binding by 0.025 eV (3%) on average, and by up to 0.08 eV (20%) for a charged dopant in GaAs. In 5, a longer line changed it by 0.016 eV (1%) on average. In 29 random cases, two searches from different seeds, one twice as wide and neither with exchanges of atoms, gave main values within 0.05 eV in 25. For a vacancy and an interstitial in SiC they differed by 0.6 and 0.7 eV (19 and 66%). In 6 cases the energy at some charge differed by over 0.1 eV, so the other charges and the levels are less sure. On 67 bindings in 14 semiconductors, r²SCAN in VASP differed by 0.024 eV (2%) on average, and at most by 0.18 eV (43%), for Cu in InP. That leaves out five in which VASP ended in another spin state, and those in which it gave no value. In 58 tests of r²SCAN, PBEsol and RPBE on small cells, these settings gave forces within 0.5% of those at 600 eV with the default cores.", "charge": {"at_the_core": 0, "in_the_perfect_crystal": 0}, "binding_energy_eV": {"r²SCAN": 0.94, "HSE06": 0.95, "dielectric-dependent r²SCAN hybrid": 0.96}, "agreement": "All find attraction. They span 0.02 eV, or 2% of their mean size.", "by_charge": {"+2": {"r²SCAN at the core": "leaves holes in a band", "r²SCAN in the perfect crystal": "leaves holes in a band"}, "0": {"r²SCAN at the core": "4 P at 2.23–2.26 Å, 0.0 μB", "r²SCAN in the perfect crystal": "4 P at 2.21 Å, 0.0 μB", "binding_eV": {"r²SCAN": 0.94, "HSE06": 0.95}}, "−2": {"r²SCAN at the core": "changes the other dislocation's bonds, probably by passing carriers to it", "r²SCAN in the perfect crystal": "leaves electrons in a band"}}, "charge_levels": {"about": "Transitions between the charges that count, in eV above the perfect crystal's valence edge, so with no shallow, hydrogen-like ones. HSE06 has only the charges that r²SCAN makes stable, or nearly so, in or near its gap, at the core or in the crystal. The core's are given only within the window in which the clean core stays neutral, as judged by the clean array's bands and by opening a bond to trap two carriers.", "r²SCAN": {"crystal's_gap": 1.42, "in_the_perfect_crystal": "none found", "window": [0.15, 1.15], "at_the_core": "none found", "binding_eV_with_the_Fermi_level_at_the_window's_ends": [0.94, 0.94]}, "HSE06": {"crystal's_gap": 1.96, "in_the_perfect_crystal": "none found", "window": [0.16, 1.69], "at_the_core": "none found", "binding_eV_with_the_Fermi_level_at_the_window's_ends": [0.95, 0.95]}}, "by_place": {"about": "r²SCAN's binding at each unlike place that it relaxed, with the charge 0 there and in the perfect crystal.", "columns": ["x from the core's middle (Å)", "y", "the clean site's volume (% over the crystal's)", "nearest atoms", "binding (eV)"], "rows": [[1.5, -2.2, 6.6, "4 P at 2.23–2.26 Å", 0.94], [1.5, -2.2, 5.3, "4 P at 2.23–2.26 Å", 0.86], [-1.3, -2.1, 4.6, "4 P at 2.20–2.27 Å", 0.76], [-1.4, -2.1, 3.4, "4 P at 2.20–2.27 Å", 0.71], [0.1, 0.6, -3.9, "1 B + 3 P at 2.12–2.26 Å", 0.69], [-8.2, 8.3, 0.0, "4 P at 2.21 Å", 0.0, "between the dislocations"], [-0.8, 3.1, -6.2, "4 P at 2.18–2.21 Å", -0.54]]}, "structures_in_r²SCAN": {"about": "Of the main states. Atoms are given in Å from the guest, with z along the line, and at the core y normal to {111}. The crystal's nearest neighbours are 1.96 Å apart. A Löwdin charge depends on its basis, and suits only a comparison of the two places.", "clean_core": {"period_ang": 6.42, "in_6.42_ang_of_line": {"rings_of_3_4_5_or_7_atoms": {"5": 3}, "atoms_without_their_four_usual_neighbours": {"B bonded to 1 B and 3 P": 2}}, "shortest_and_longest_bonds_ang": {"B–P": [1.9, 2.07], "B–B": [1.89, 1.89]}, "least_and_greatest_bond_angle_deg": [88, 128]}, "at_the_core": {"ang_from_the_core's_middle": 2.6, "side": "away from the extra half-plane (stretched)", "clean_site's_Voronoi_volume_percent_over_the_crystal's": 6.6, "clean_site's_neighbours": {"P": 4}, "electron's_potential_energy_at_the_clean_site_over_the_far_atoms'_eV": -0.1, "nearest_atoms": "4 P at 2.23–2.26 Å", "ang_off_its_site": 0.06, "host_atoms_that_moved_over_0.3_bonds": 0, "Lowdin_charge_e": 0.35, "moment_added_to_the_cell_muB": 0.0, "atoms": ["Al 0.00 0.00 0.00", "P 0.25 2.17 0.45", "P 1.10 -0.80 -1.77", "P 1.13 -0.78 1.77", "P -2.11 -0.69 -0.41", "B 1.18 2.63 -1.25", "B -2.92 0.00 1.19", "B 0.11 -0.02 3.25", "B 0.09 -0.04 -3.27", "B 0.99 -2.73 1.56", "B -1.91 -2.67 -0.30", "B 2.94 -0.08 -1.55", "B 0.98 -2.74 -1.71", "B -1.41 2.84 1.30", "B 2.97 -0.07 1.71", "P -1.84 -0.64 2.87", "P 0.33 1.93 -2.93"]}, "in_the_perfect_crystal": {"nearest_atoms": "4 P at 2.21 Å", "ang_off_its_site": 0.0, "host_atoms_that_moved_over_0.3_bonds": 0, "Lowdin_charge_e": 0.34, "moment_added_to_the_cell_muB": 0.0, "relaxation_volume_from_the_cell's_pressure_ang3": 15.9, "atoms": ["Al 0.00 0.00 0.00", "P 1.05 -0.74 1.80", "P 1.05 -0.74 -1.80", "P -2.08 -0.74 0.00", "P 0.00 2.21 0.00", "B 0.01 0.00 3.26", "B 0.01 0.00 -3.26", "B -2.84 0.00 1.63", "B -2.84 0.00 -1.63", "B -0.94 2.68 1.63", "B -0.94 2.68 -1.63", "B 1.89 2.68 0.00", "B -1.89 -2.68 0.00", "B 2.84 0.00 1.64", "B 0.95 -2.68 1.64", "B 2.84 0.00 -1.64", "B 0.95 -2.68 -1.64"]}}, "run_times": ["r²SCAN relaxation of the host alone in the dipole's cell, with a search for lower electronic states, in our DFT code (576 atoms): 23 s on one H100.", "a search of a defect's sites and shapes, with the learned potential PET-MAD, 2 runs (576 atoms): 288 to 332 s each on 16 vCPUs (AMD EPYC 9755).", "r²SCAN relaxation of the defect in the dipole's cell, with a search for lower electronic states, in our DFT code, 16 runs (576 atoms): 18 to 35 s each on one H100.", "relaxations with a learned potential, and not DFT, 6 runs (576 atoms): 2 to 5 s each on one shared H100.", "HSE06 single point of the defect in the dipole's cell, with a search for lower electronic states, in our DFT code (576 atoms): 33 s on one H100.", "HSE06 single point of the host alone in the dipole's cell, with a search for lower electronic states, in our DFT code (576 atoms): 33 s on one H100.", "r²SCAN relaxation of carriers that the clean core traps, in the dipole's cell, with a search for lower electronic states, in our DFT code, 2 runs (576 atoms): 23 to 29 s each on one H100.", "dielectric-dependent r²SCAN hybrid single point of the defect in the dipole's cell, with a search for lower electronic states, in our DFT code (576 atoms): 48 s on one H100.", "dielectric-dependent r²SCAN hybrid single point of the host alone in the dipole's cell, with a search for lower electronic states, in our DFT code (576 atoms): 44 s on one H100.", "r²SCAN relaxation of the host alone in the perfect supercell, with a search for lower electronic states, in our DFT code (576 atoms): 20 s on one H100.", "r²SCAN relaxation of the defect in the perfect supercell, with a search for lower electronic states, in our DFT code, 3 runs (576 atoms): 20 to 60 s each on one H100.", "HSE06 single point of the defect in the perfect supercell, with a search for lower electronic states, in our DFT code (576 atoms): 33 s on one H100.", "HSE06 single point of the host alone in the perfect supercell, with a search for lower electronic states, in our DFT code (576 atoms): 32 s on one H100.", "dielectric-dependent r²SCAN hybrid single point of the defect in the perfect supercell, with a search for lower electronic states, in our DFT code (576 atoms): 40 s on one H100.", "dielectric-dependent r²SCAN hybrid single point of the host alone in the perfect supercell, with a search for lower electronic states, in our DFT code (576 atoms): 41 s on one H100."]}